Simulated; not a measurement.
{"material": "amorphous Al₆₁Mg₁₇B₁₄Ti₈ oxide", "nominal_atomic_percent": {"Al": 24.85, "B": 5.7, "Mg": 6.92, "O": 59.27, "Ti": 3.26}, "how_its_cells_were_made": "The learned potential PET-MAD-S 1.6 cooled 6 melts of about 98 atoms (starting temperature 3300 to 3700 K) at 91 to 100 K/ps, with its pressure corrected to DFT's, to 45% of their starting temperature, and then to 300 K in a few ps. VASP, in r²SCAN+rVV10 without spin, then relaxed each glass's atoms and volume at 0 K. Springs kept the hot anions from pairing. So fast a quench leaves more disorder than a real glass has, and the composition may really crystallise or unmix.", "cell": "Number 3 of 6. One cell's values scatter about the glass's.", "atoms_in_the_cell": {"Al": 24, "B": 6, "Mg": 7, "O": 58, "Ti": 3}, "structure": {"method": "A learned potential's quench, last relaxed in r²SCAN+rVV10 by our DFT code.", "cubic_cell_side_angstrom": 10.083, "positions_angstrom": {"Al": [[5.32, 0.94, 0.11], [3.01, 8.01, 2.81], [4.9, 6.37, 9.02], [7.77, 2.8, 6.89], [2.44, 0.61, 8.12], [0.17, 9.14, 1.61], [2.97, 5.45, 1.06], [5.61, 9.04, 2.79], [9.51, 0.28, 6.88], [8.66, 4.26, 1.64], [6.01, 1.51, 4.53], [0.97, 9.08, 4.58], [5.03, 4.94, 6.08], [4.97, 1.83, 7.31], [9.64, 4.56, 4.74], [6.65, 4.55, 3.57], [5.83, 6.32, 1.53], [9.92, 5.1, 7.27], [9.42, 2.61, 9.27], [3.23, 8.82, 0.32], [8.97, 7.53, 6.33], [0.32, 5.78, 9.85], [1.79, 3.41, 2.76], [4.49, 2.62, 2.79]], "B": [[7.1, 5.38, 7.56], [6.44, 8.15, 5.29], [3.11, 0.77, 3.63], [6.95, 9.06, 7.62], [3.92, 5.38, 3.59], [10.05, 1.84, 1.46]], "Mg": [[2.75, 2.11, 0.52], [8.58, 0.19, 3.68], [0.87, 2.02, 5.41], [6.3, 3.53, 0.07], [4.0, 8.86, 5.89], [2.01, 6.27, 5.45], [8.59, 6.98, 3.02]], "O": [[10.03, 3.03, 2.15], [2.81, 7.56, 6.75], [9.19, 1.04, 5.28], [5.35, 8.15, 4.48], [0.01, 4.24, 8.89], [3.8, 5.6, 5.02], [2.67, 1.78, 2.55], [3.79, 9.69, 3.13], [3.94, 7.81, 9.14], [3.54, 4.01, 3.26], [4.88, 2.39, 1.11], [1.04, 1.02, 7.14], [0.53, 1.73, 0.2], [3.66, 0.38, 10.03], [6.45, 6.92, 9.9], [2.24, 7.94, 4.37], [6.53, 4.59, 5.34], [6.49, 9.42, 8.84], [8.22, 6.1, 7.31], [6.2, 2.84, 3.41], [4.23, 1.55, 4.29], [4.43, 7.94, 1.64], [1.92, 0.52, 4.44], [8.21, 3.02, 0.4], [0.4, 6.62, 8.2], [4.29, 3.44, 6.76], [8.3, 8.99, 7.37], [2.94, 6.16, 2.73], [6.92, 7.71, 2.19], [3.41, 5.47, 8.33], [6.42, 1.82, 6.21], [6.92, 4.81, 1.64], [6.67, 0.11, 3.77], [6.09, 8.68, 6.58], [9.68, 0.69, 2.09], [10.0, 6.15, 5.51], [8.71, 1.69, 7.93], [9.01, 8.6, 0.5], [3.88, 0.46, 7.05], [9.81, 8.61, 3.29], [8.48, 4.89, 3.48], [1.01, 3.72, 4.3], [1.88, 8.75, 1.55], [1.5, 4.54, 6.69], [7.7, 7.68, 5.02], [1.9, 6.47, 0.13], [0.15, 8.78, 6.08], [5.78, 5.93, 7.46], [5.73, 1.99, 8.86], [9.13, 3.75, 6.21], [5.27, 5.67, 3.16], [6.2, 9.92, 1.19], [4.64, 5.38, 0.46], [9.47, 5.78, 1.22], [1.85, 9.15, 8.92], [7.16, 4.09, 8.03], [2.14, 3.93, 1.09], [2.72, 2.34, 8.67]], "Ti": [[2.77, 3.92, 7.76], [2.17, 7.43, 8.36], [7.22, 8.54, 0.34]]}}, "density": {"method": "The volume that VASP's r²SCAN+rVV10 gave after the learned potential's quench.", "known_error": "It was 4% from the measured density (root mean square) in 45 oxide glasses and dense films.", "g_per_cm3": 3.17}, "thermal_conductivity": {"method": "Calculated by the harmonic theory of Allen and Feldman, in r²SCAN+rVV10 without spin, by our plane-wave PAW DFT code. That relaxed the cell's atoms again at its volume, to 0.003 eV/Å, and found its force constants by perturbation theory, at 500 eV and Γ. They were interpolated to 4×4×4 wavevectors, with the long-ranged forces of the Born charges. A mode's diffusivity sums its couplings to the others by the heat flux, and we gave that sum's delta function a Gaussian's standard deviation of 1.6 meV, which is four spacings of the lower half of the modes. The modes have Bose–Einstein statistics, and the structure is frozen at every temperature. Anharmonicity, the long free paths of sound waves, any electrons' heat and a film's interfaces are left out.", "known_error": "It usually reads low, and it failed its check on films. For about 55 bulk oxide glasses at room temperature, it gave a median 0.8 of the measured value, and 0.65 to 1.1 for eight in ten. About a quarter of those were measured as diffusivities, which we multiplied by our own heat capacities. For 19 oxide and nitride films the median was 0.8 too, but that range was 0.5 to 1.6, and it predicted the changes between one laboratory's films no better than assuming none. In–Zn and In–Ga–Zn oxides read 0.45 to 0.75, and no oxide of Hf or Zr could be checked. Other temperatures are nearly unchecked, and the cold values can be much lower still, as Si₃N₄'s was at 100 K.", "at_300_k_w_per_m_k": 1.33, "along_x_y_and_z_at_300_k_w_per_m_k": [1.29, 1.32, 1.4], "by_temperature_w_per_m_k": {"100 K": 0.542, "150 K": 0.834, "200 K": 1.05, "250 K": 1.21, "300 K": 1.33, "400 K": 1.48, "500 K": 1.57, "600 K": 1.63}}, "dielectric_response": {"method": "Perturbation theory in r²SCAN+rVV10 by our DFT code, on a shifted 2×2×2 mesh, with the ions' part from the harmonic modes at Γ. One soft mode can dominate that part in a cell.", "known_error": "These weren't themselves checked against measurements. In 356 oxide cells both constants were a median 2% above those of a method in VASP, whose static constant erred by about 25% against measured oxides. That one was 1.6 to 1.8 times too high for five of nine films with much La or Zr, and only 0.4 to 0.6 of the four highest measured constants, those of Nb₂O₅, SrTa₂O₆, LaLuO₃ and a bismuth borate.", "electronic_dielectric_constant": 2.98, "static_dielectric_constant": 11.6, "mean_born_charges_e": {"Al": 2.81, "B": 2.36, "Mg": 2.13, "O": -1.86, "Ti": 3.84}}, "run_times": ["r²SCAN+rVV10 relaxation, perturbation theory with a field and Allen–Feldman sums in our DFT code (98 atoms): 340 s on 16 vCPUs (AMD EPYC)."]}